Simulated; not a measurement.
{"formula": "HoErO2Se", "space_group": "P2_1/m", "property": "refractive index and optical absorption", "method": {"name": "r²SCAN by independent particles, moved to HSE06's gap, without excitons, local fields, phonons or spin–orbit coupling", "program": "our DFT code", "known_error": "We have no test with 4f electrons held in the core, and in our tests on 54 other crystals with direct gaps over 1.2 eV, it missed the refractive index measured below the gap by 3% on average."}, "notes": ["The 4f electrons of Ho and Er are held in the core, so every transition from or to them is missing, and the real crystal can absorb light below these onsets.", "The onsets share the error of HSE06's gap. In our tests on six semiconductors with 4f electrons in the core, HSE06's gap was narrower than the measured one, mostly an edge of absorption, by 0.35 eV on average and by up to 0.6.", "Coordinates of k are in the reciprocal axes of the conventional cell.", "The remaining notes are on the crystal's structure and ground state.", "Ho and Er are calculated as trivalent, with their 4f electrons held in the core, so those moments and levels are left out. Their PAW files are pslibrary's, regenerated with an added f projector that was set by agreement with VASP.", "The gap in r²SCAN is usually too narrow, but the 4f levels that are left out, above all Pr's and Tb's, can really lie inside a wide gap, and make the real one narrower still."], "values": {"refractive_index_at_long_wavelengths": 2.22, "electronic_permittivity": 4.91, "refractive_index_at_589_nm": 2.29, "refractive_index_at_589_nm_by_polarisation": {"perpendicular to the bc plane": 2.22, "along b": 2.29, "along c": 2.38}, "birefringence_at_long_wavelengths": 0.132, "birefringence_at_589_nm": 0.162, "abbe_number": 21, "onset_of_direct_absorption_at_1_per_μm_eV": 3.91, "onset_above_band_gap_eV": 0.13, "onset_of_direct_absorption_at_10_per_μm_eV": 4.55, "direct_absorption_at_589_nm_per_μm": 0, "efficiency_of_an_ideal_solar_cell_0.5_μm_thick_by_direct_absorption_percent": 0.1}, "structure": {"cell": {"a": 6.376, "b": 3.953, "c": 7.473, "beta": 106.95}, "sites": [["Ho", "2e", 0.1799, 0.25, 0.4237], ["Er", "2e", 0.1764, 0.25, 0.9157], ["O", "2e", 0.9796, 0.25, 0.6232], ["O", "2e", 0.9884, 0.25, 0.1192], ["Se", "2e", 0.5456, 0.25, 0.2599]], "relaxed_in": "r²SCAN", "starting_structure": "a calculated one from the Alexandria database"}, "ground_state": {"method": "r²SCAN", "program": "our DFT code", "energy_above_hull_meV_per_atom": 1, "magnetic_order_without_4f_moments": "none"}, "notes_on_the_results": {"notes": ["Every transition is moved up by 0.38 eV, which makes the least direct gap 3.82 eV, as in HSE06. The band gap in HSE06 is 3.79 eV, and without phonons nothing is absorbed between the two.", "The transition across r²SCAN's least direct gap, at the zone-boundary point k = (0.5, 0, 0), is allowed: its Kane energy 2|p|²/m is 1.55 eV, as a mean over polarisations.", "Some polarisation reaches 1 per μm at 3.84 eV, and at 4.60 eV all of them do, a spread of 0.76 eV. The first polarisation lies along b and the last nearly perpendicular to the bc plane, 90° apart.", "Up to 11 eV, the mean ε₂, smoothed by 0.1 eV, has peaks of 8.1 at 5.2 eV, 6.7 at 6.7 eV and 7.2 at 8.1 eV."]}, "run_times": {"this_property": ["Our DFT code, HSE06 single point with band energies (10 atoms, 45 k-points, bands at 8 k-points): 71 s on 16 vCPUs (AMD EPYC).", "Our DFT code, r²SCAN single point with independent-particle optics (10 atoms, 96 k-points, 48-point k-mesh for the optics, 107 bands, k·p interpolation between the k-points): 1.9 min on 4 vCPUs (Intel Xeon).", "Our DFT code, r²SCAN single point with independent-particle optics (10 atoms, 96 k-points, 1 k-point for the optics, 38 empty bands): 40 s on 4 vCPUs (Intel Xeon).", "Together these used 29 vCPU-minutes."]}}